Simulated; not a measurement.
{"formula": "C17H14AgClN2O5", "space_group": "P2_1/m", "property": "orbital make-up of the electronic states", "method": {"name": "r²SCAN+rVV10, with Löwdin's projections of the states", "program": "our DFT code", "known_error": "In our tests on 61 crystals, our DFT code and VASP agreed within 0.05 eV on a centre and 1 point on a share nine times in ten, but another choice of orbitals often changes a share by 10 to 60% of itself, and typically moves a centre by 0.1 eV, or by 0.3 for an early metal's d and 0.7 for a metal's p."}, "notes": ["Our DFT code projects the states on free atoms' orbitals, made orthogonal by Löwdin's method, and our own script averages over energy, so counts and shares are approximate.", "A shell's centre is the mean energy of the middle 80% of its filled states, over all its element's atoms, and its marks are the means around their 10% and 90% points. Its count includes its share of the bonds, so a formally empty shell has one too.", "Energies are from the valence-band top, and states are counted down to −12 eV. A shell may have gaps between its marks, so its centre is a mean and needn't be a level. Weight in a distant band can pull a mark far out, and the centre too.", "The shares of the highest filled and the lowest empty state are means over any states that are degenerate with them. Those within 0.3 eV can differ, since a flatter band nearby can outweigh that state.", "The rest of the states lies in shells that aren't named, such as most elements' outer s, or in no orbital, as between the atoms. Most metals' empty p shells aren't projected on, so their neighbours' counts and shares take in part of that weight.", "The remaining notes are on the crystal's structure and ground state.", "r²SCAN+rVV10 puts Cu's and Ag's filled d levels too high, so such a compound's gap is typically 0.6 to 1.1 eV too narrow, and can close."], "caution": "Some of these results are doubtful; see the notes after them.", "values": {"filled_shells": {"Ag 4d": {"electrons_per_atom": 9.8, "centre_eV": -2.08, "lower_mark_eV": -3.6, "upper_mark_eV": -0.8}, "C 2p": {"electrons_per_atom": 2.7, "centre_eV": -5.24, "lower_mark_eV": -9.8, "upper_mark_eV": -1.6}, "O 2p": {"electrons_per_atom": 4.7, "centre_eV": -3.82, "lower_mark_eV": -8.3, "upper_mark_eV": -1.2}, "N 2p": {"electrons_per_atom": 3.6, "centre_eV": -5.23, "lower_mark_eV": -10.4, "upper_mark_eV": -1.8}, "H 1s": {"electrons_per_atom": 0.7, "centre_eV": -5.81, "lower_mark_eV": -9.6, "upper_mark_eV": -3.5}, "Cl 3p": {"electrons_per_atom": 1.4, "centre_eV": -8.4, "lower_mark_eV": -8.5, "upper_mark_eV": -6.7}}, "shares_within_0.3_eV_of_the_valence_band_top_percent": {"Ag 4d": 48, "N 2p": 15, "O 2p": 11, "C 2p": 6, "H 1s": 1, "the rest": 18}, "shares_within_0.3_eV_of_the_conduction_band_bottom_percent": {"C 2p": 80, "N 2p": 16, "Ag 4d": 1, "the rest": 2}, "shares_of_the_highest_filled_state_percent": {"Ag 4d": 48, "O 2p": 15, "N 2p": 15, "C 2p": 6, "H 1s": 1, "the rest": 15}, "shares_of_the_lowest_empty_state_percent": {"C 2p": 82, "N 2p": 15, "the rest": 2}}, "structure": {"cell": {"a": 5.227, "b": 15.278, "c": 10.776, "beta": 101.7}, "sites": [["Ag", "2a", 0, 0, 0], ["C", "2e", 0.0096, 0.25, 0.6566], ["C", "2e", 0.8206, 0.25, 0.5313], ["C", "2e", 0.926, 0.25, 0.4117], ["C", "4f", 0.0788, 0.0014, 0.458], ["C", "4f", 0.2224, 0.0043, 0.382], ["C", "4f", 0.3465, 0.0709, 0.8282], ["C", "4f", 0.3801, 0.5795, 0.8455], ["C", "4f", 0.3874, 0.0048, 0.2939], ["C", "4f", 0.4513, 0.0828, 0.2382], ["C", "4f", 0.4917, 0.5736, 0.2583], ["O", "2e", 0.0155, 0.25, 0.1428], ["O", "2e", 0.309, 0.25, 0.0014], ["O", "2e", 0.5854, 0.25, 0.528], ["O", "4f", 0.0917, 0.6726, 0.0516], ["N", "4f", 0.2783, 0.5041, 0.8779], ["H", "2e", 0.1383, 0.25, 0.4287], ["H", "2e", 0.2129, 0.25, 0.6471], ["H", "4f", 0.0301, 0.6931, 0.289], ["H", "4f", 0.1497, 0.6928, 0.6448], ["H", "4f", 0.2691, 0.1304, 0.8603], ["H", "4f", 0.3251, 0.6385, 0.8889], ["H", "4f", 0.371, 0.1449, 0.2602], ["H", "4f", 0.4473, 0.6356, 0.2979], ["Cl", "2e", 0.0364, 0.25, 0.0109]], "relaxed_in": "r²SCAN+rVV10", "starting_structure": "a measured one from the Crystallography Open Database"}, "ground_state": {"method": "r²SCAN+rVV10", "program": "our DFT code", "energy_above_hull_meV_per_atom": 538, "magnetic_order": "none"}, "notes_on_the_results": {"notes": ["What a shell has below the lowest energy that is counted, as in the 2s bands of N, O and F, is left out, so its count can be short. That limit may run through a band here, so the marks and centres of N 2p may depend on it.", "The remaining notes are on the crystal's structure and ground state.", "Its volume ends 6% smaller than in the measured structure from which it began. The calculation leaves out thermal and zero-point expansion."]}, "run_times": {"this_property": ["Our DFT code, r²SCAN+rVV10 single point with density of states (80 atoms, 45 k-points, 264-point k-mesh for the density of states): 4.6 min on 16 vCPUs (AMD EPYC)."]}}